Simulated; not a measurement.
{"formula": "KB3O5", "space_group": "C2/c", "property": "Bader charges", "method": {"name": "r²SCAN, with Bader's analysis of the density", "program": "our DFT code", "known_error": "In our tests on over 100 crystals, our DFT code's and VASP's mean charges of an element differed by 0.01 e in the median, and by about 0.3 e at most, in perchlorates, where our DFT code's match a calculation with all the electrons."}, "notes": ["A Bader charge is not an oxidation state: in a salt it's usually smaller, and in an alloy it also counts how the atoms share the space.", "Our own script averages the atoms' charges, and gives any maximum of the density on a bond between two like atoms of a non-metal or metalloid to those atoms.", "The remaining notes are on the crystal's structure and ground state.", "The gap in r²SCAN is typically 20 to 30% too narrow, by our tests."], "values": {"mean_charges_e": {"K": 0.89, "B": 2.44, "O": -1.64}, "mean_basin_volumes_Å3": {"K": 19.6, "B": 1.3, "O": 13.9}}, "structure": {"cell": {"a": 9.624, "b": 8.777, "c": 9.083, "beta": 104.3}, "sites": [["K", "8f", 0.0796, 0.1622, 0.4426], ["B", "8f", 0.0762, 0.4584, 0.9358], ["B", "8f", 0.1738, 0.2426, 0.8178], ["B", "8f", 0.2078, 0.4981, 0.2394], ["O", "8f", 0.0811, 0.4857, 0.1013], ["O", "8f", 0.0867, 0.2981, 0.9052], ["O", "8f", 0.166, 0.4473, 0.3737], ["O", "8f", 0.1761, 0.0886, 0.7955], ["O", "8f", 0.2478, 0.1594, 0.247]], "relaxed_in": "r²SCAN", "starting_structure": "a calculated one from the Materials Project"}, "ground_state": {"method": "r²SCAN", "program": "our DFT code", "energy_above_hull_meV_per_atom": 5, "magnetic_order": "none"}, "run_times": {"this_property": ["Our DFT code, r²SCAN single point with Bader charges (36 atoms, 128 k-points): 24 s on 16 vCPUs (AMD EPYC)."]}}